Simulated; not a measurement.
{"formula": "MnRhTiO6", "space_group": "P-31c", "property": "magnetic moments under pressure", "method": {"name": "r²SCAN+U (U = 1.7 eV on Mn and 1.4 eV on Ti), from cells of slightly less and more volume with the shape and atoms relaxed, at 0 K", "program": "dft", "known_error": "In our tests of r²SCAN on three strongly magnetic metals, the net moment's fall with pressure was within 12% of the measured one in two of them, but three times too small in YFe₂, and in 29 crystals whose d ln m/d ln V was 1 or more, another meta-GGA found no magnetic order in half, and typically differed by a factor of two in the rest."}, "notes": ["The remaining notes are on the crystal's structure and ground state.", "r²SCAN+U can choose the wrong magnetic order, or give one to a crystal that really has none."], "caution": "The crystal's structure or ground state is in some doubt; see the notes after the results.", "values": {"log_moment_slope_with_log_volume": 1.71, "hydrostatic_bulk_modulus_GPa": 217}, "structure": {"cell": {"a": 4.877, "c": 8.576}, "sites": [["Mn", "2b", 0, 0, 0], ["Rh", "2c", "1/3", "2/3", 0.25], ["Ti", "2d", "2/3", "1/3", 0.25], ["O", "12i", 0.0061, 0.3316, 0.6232]], "relaxed_in": "r²SCAN+U (U = 1.7 eV on Mn and 1.4 eV on Ti)", "starting_structure": "a calculated one from the Alexandria database"}, "ground_state": {"method": "r²SCAN+U", "program": "dft", "energy_above_hull_meV_per_atom": 128, "magnetic_order": "ferrimagnetic"}, "notes_on_the_results": {"notes": ["With 2% less and more volume (steps of 0.02 in ln V), and the shape and atoms relaxed, in the same magnetic order, the pressure changes by +4.62 and −4.05 GPa, which is a bulk modulus of 217 GPa. Each 1% of volume changes a by 0.28% and c by 0.43%.", "The integral of the spin density's size, which is 0.49 μB per atom, changes by −3.08% when squeezed and by +3.75% when stretched, so d ln m/d ln V is 1.71. The net moment doesn't change.", "The remaining notes are on the crystal's structure and ground state.", "The crystal comes out as a metal with its U, which suits insulators: a U favours moments, and an order of charges or orbitals that would open a gap can be missed.", "The ground state leaves out spin–orbit coupling, which is strong on Rh, and can change or remove the moments, and with them the order and any gap."]}, "run_times": {"this_property": ["r²SCAN+U relaxation in a fixed cell, 5 runs (18 atoms, 600 k-points, spin-polarised): from 21 s to 49 s (both of those: 3 steps) on 16 vCPUs, summing to 2.9 min."]}}